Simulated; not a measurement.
{"formula": "HfTi4In3", "space_group": "P4/mmm", "property": "Bader charges", "method": {"name": "r²SCAN, with Bader's analysis of the density", "program": "our DFT code", "known_error": "In our tests on over 100 crystals, our DFT code's and VASP's mean charges of an element differed by 0.01 e in the median, and by about 0.3 e at most, in perchlorates, where our DFT code's match a calculation with all the electrons."}, "notes": ["Sites are numbered by element in the order of the structure's list, and are given only where an element's atoms differ by 0.05 e or more.", "A Bader charge is not an oxidation state: in a salt it's usually smaller, and in an alloy it also counts how the atoms share the space.", "Our own script averages the atoms' charges, and gives any maximum of the density on a bond between two like atoms of a non-metal or metalloid to those atoms.", "Electrons between the atoms, as in an electride, count as an atom's unless the density has a maximum there.", "The values leave out spin–orbit coupling.", "The remaining notes are on the crystal's structure and ground state.", "r²SCAN can give a metal moments that are too large, or that the real one lacks, and can choose the wrong order."], "values": {"mean_charges_e": {"Hf": 0.29, "Ti": 0.71, "In": -1.05}, "charges_of_unlike_sites_e": {"In1": -0.83, "In2": -1.38, "In3": -0.94}, "mean_basin_volumes_Å3": {"Hf": 20.5, "Ti": 14.7, "In": 25.3}}, "structure": {"cell": {"a": 4.205, "c": 8.778}, "sites": [["Hf", "1a", 0, 0, 0], ["Ti", "4i", 0, 0.5, 0.2493], ["In", "1b", 0, 0, 0.5], ["In", "1c", 0.5, 0.5, 0], ["In", "1d", 0.5, 0.5, 0.5]], "relaxed_in": "r²SCAN", "starting_structure": "a calculated one from the Alexandria database"}, "ground_state": {"method": "r²SCAN", "program": "our DFT code", "energy_above_hull_meV_per_atom": 25, "magnetic_order": "antiferromagnetic"}, "run_times": {"this_property": ["Our DFT code, r²SCAN single point with Bader charges (16 atoms, 288 k-points, spin-polarised): 86 s on 16 vCPUs (AMD EPYC)."]}}